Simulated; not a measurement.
{"formula": "La2TiIr4Si3", "space_group": "P-4m2", "property": "Bader charges", "method": {"name": "r²SCAN, with Bader's analysis of the density", "program": "our DFT code", "known_error": "In our tests on over 100 crystals, our DFT code's and VASP's mean charges of an element differed by 0.01 e in the median, and by about 0.3 e at most, in perchlorates, where our DFT code's match a calculation with all the electrons."}, "notes": ["Sites are numbered by element in the order of the structure's list, and are given only where an element's atoms differ by 0.05 e or more.", "A Bader charge is not an oxidation state: in a salt it's usually smaller, and in an alloy it also counts how the atoms share the space.", "Our own script averages the atoms' charges, and gives any maximum of the density on a bond between two like atoms of a non-metal or metalloid to those atoms.", "Electrons between the atoms, as in an electride, count as an atom's unless the density has a maximum there.", "The values leave out spin–orbit coupling."], "structure": {"cell": {"a": 4.152, "c": 10.435}, "sites": [["La", "2g", 0, 0.5, 0.2531], ["Ti", "1a", 0, 0, 0], ["Ir", "1c", 0.5, 0.5, 0.5], ["Ir", "1d", 0, 0, 0.5], ["Ir", "2g", 0, 0.5, 0.8611], ["Si", "1b", 0.5, 0.5, 0], ["Si", "2g", 0, 0.5, 0.6218]], "relaxed_in": "r²SCAN", "starting_structure": "a calculated one from the Alexandria database"}, "values": {"mean_charges_e": {"La": 1.57, "Ti": 1.39, "Ir": -1.63, "Si": 0.67}, "charges_of_unlike_sites_e": {"Ir1": -1.38, "Ir2": -1.43, "Ir3": -1.86, "Si1": 0.31, "Si2": 0.84}, "mean_basin_volumes_Å3": {"La": 19.7, "Ti": 10.3, "Ir": 23.2, "Si": 12.5}}, "ground_state": {"method": "r²SCAN", "program": "our DFT code", "energy_above_hull_meV_per_atom": 0, "magnetic_order": "none"}, "run_times": {"this_property": ["Our DFT code, r²SCAN single point with Bader charges (10 atoms, 486 k-points): 59 s on 4 vCPUs (AMD EPYC)."]}}